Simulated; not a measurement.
{"formula": "SrLaSn2", "space_group": "Pmc2_1", "property": "plasma frequency and Fermi velocity", "method": {"name": "r²SCAN", "program": "The DFT code and BoltzTraP2 26.3.1", "known_error": "In our tests on 28 metals, its plasma frequencies missed the measured ones by 13% in the median and were mostly too high, most of all in the magnets Fe and FeSn, at 1.7 and 2.6 times the measured."}, "notes": ["BoltzTraP2 interpolated the bands from 352 irreducible k-points. The sums over the Fermi surface are at 300 K, without spin–orbit coupling. The plasma frequency is Drude's, unscreened. All electrons are taken to have one mean free path λ, which isn't calculated. Correlations that make electrons heavier are left out.", "These are the figures of the magnetic order that is given, and can change much with that order."], "caution": "The crystal's structure or ground state is in some doubt; see the notes after the results.", "structure": {"cell": {"a": 4.456, "b": 6.507, "c": 9.156}, "sites": [["Sr", "2a", 0, 0.1281, 0], ["La", "2b", 0.5, 0.3615, 0.3657], ["Sn", "2a", 0, 0.4033, 0.6433], ["Sn", "2b", 0.5, 0.122, 0.7191]], "relaxed_in": "r²SCAN", "starting_structure": "a calculated one from the Alexandria database"}, "values": {"plasma_frequency_eV": 2.3, "rms_fermi_velocity_1e5_m_per_s": 3.25, "resistivity_times_mean_free_path_1e-16_ohm_m2": 34.4, "lowest_plasma_frequency_eV": 1.39, "highest_plasma_frequency_eV": 3.43, "resistivity_times_mean_free_path_along_best_axis_1e-16_ohm_m2": 17.0, "resistivity_times_mean_free_path_along_worst_axis_1e-16_ohm_m2": 73.3, "spin_polarisation_of_current_percent": 29}, "ground_state": {"method": "r²SCAN", "program": "dft", "energy_above_hull_meV_per_atom": 43, "magnetic_order": "ferromagnetic"}, "notes_on_the_results": {"notes": ["The plasma frequency is 3.43 eV along a, 1.46 along c and 1.39 along b, with a root mean square of 2.30.", "The resistivity times λ is 17.0 × 10⁻¹⁶ Ω m² along a, 68.0 along c and 73.3 along b, with a harmonic mean of 34.4.", "The mean plasma frequency is 1.85 eV for the majority spin and 1.36 eV for the minority spin, which add in squares. In these sums the two spins have 0.25 and 0.38 states per eV and atom, with root-mean-square velocities of 4.13 and 2.49 × 10⁵ m/s. With one relaxation time, the current's spin polarisation is 29%, in favour of the majority spin.", "The remaining notes are on the crystal's structure and ground state.", "DFT often gives a metal weak moments that the real one lacks, so this one's may not be real."]}, "run_times": {"this_property": ["r²SCAN single point with band energies, 5 runs (8 atoms, 320 k-points, spin-polarised): from 39 s (bands at 60 k-points) to 70 s (bands at 320 k-points) on 16 vCPUs (AMD EPYC), summing to 4.8 min.", "BoltzTraP2, band interpolation and Boltzmann transport, 3 runs (8 atoms): from 3 s (10 bands, 144 irreducible k-points) to 4 s (11 bands, 352 irreducible k-points) on 4 vCPUs (Intel Xeon), summing to 11 s.", "Together these used 78 vCPU-minutes."]}}